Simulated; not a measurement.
{"formula": "Fe2Ni", "space_group": "Cmcm", "property": "relaxed structure and formation energy", "method": {"name": "r²SCAN", "program": "dft", "known_error": "On magnetic metals in our tests, it missed measured formation enthalpies by 0.08 eV per atom and volumes by 2% on average. Its competing phases and elements may have used one too. Put on one zero, their energies agreed within 0.13 meV per atom in nine of ten, but about one magnetic run in fifty ended in another state."}, "notes": ["A learned potential took the relaxation's first steps, and DFT finished it. No distortion of lower symmetry was looked for, except any that an order of spins or orbitals brings, so the crystal may be unstable against one.", "The hull is built from a list of measured and predicted phases of these elements, in the same method. Most of those were relaxed by a learned potential and then loosely by DFT, which in a few left the potential's cell as it was.", "In our tests the cohesive energies of 22 transition metals missed by 0.4 eV per atom on average, and a compound carries its elements' errors in proportion.", "The states at the Fermi level are averaged over about 0.1 eV.", "A label such as Fe1 counts that element's sites, in the structure's order.", "The formation energy is relative to ferromagnetic bcc Fe and ferromagnetic fcc Ni.", "r²SCAN puts the magnetic metals Cr, Fe and Co too low in energy beside many of their compounds, so one that has been made can seem unstable, most of all where that element is among its competing phases. In our tests, the formation energies of CoSb, Co₂P, Zr₂Co, HfCo₂, FeGe, FeSi and Cr₃Si lay about 0.1 to 0.2 eV per atom above measured ones, but those of Pt's alloys with Cr or Fe (CrPt₃, FePt, FePt₃ and Fe₃Pt) lay about as far below.", "r²SCAN can give a metal moments that are too large, or that the real one lacks, and can choose the wrong order."], "caution": "Some of these results are doubtful; see the notes after them.", "structure": {"cell": {"a": 3.228, "b": 11.513, "c": 3.736}, "sites": [["Fe", "4c", 0, 0.0829, 0.25], ["Fe", "4c", 0, 0.7511, 0.25], ["Ni", "4c", 0, 0.4214, 0.25]], "relaxed_in": "r²SCAN", "before_relaxation": {"source": "a calculated one from the Alexandria database", "space_group": "Cmcm", "cell": {"a": 3.582, "b": 11.053, "c": 3.482}, "sites": [["Fe", "4c", 0, 0.0797, 0.25], ["Fe", "4c", 0, 0.7519, 0.25], ["Ni", "4c", 0, 0.4186, 0.25]]}}, "values": {"formation_energy_eV_per_atom": -0.042, "energy_above_hull_meV_per_atom": 37, "cohesive_energy_eV_per_atom": 4.7, "band_gap_eV": 0.0, "states_at_fermi_level_per_eV_per_atom": 0.41, "unenhanced_sommerfeld_coefficient_mJ_per_K2_per_mol_of_atoms": 0.96, "density_g_per_cm3": 8.15, "volume_Å3_per_atom": 11.57, "magnetic_order": "ferromagnetic", "kind_of_order_is_decided_in_this_method": true, "net_moment_μB_per_formula_unit": 6.57, "dimensions_of_bonding": 3, "is_polar": false, "nearest_neighbours_Å": {"Fe–Ni": 2.46, "Fe–Fe": 2.47}, "neighbours": {"Fe1": "6 Ni (2 at 2.46 and 4 at 2.47 Å) and 6 Fe (2 at 2.52 and 4 at 2.67 Å) [cuboctahedron]", "Fe2": "8 Fe (4 at 2.47, 2 at 2.52 and 2 at 2.67 Å) and 4 Ni (2 at 2.54 and 2 at 2.73 Å) [cuboctahedron]", "Ni": "10 Fe at 2.46 to 2.73 Å and 2 Ni at 2.60 Å [cuboctahedron]"}, "lowest_mixture_of_other_formulas": [{"formula": "FeNi", "space_group": "P4/mmm", "share_of_atoms": 0.571, "formation_energy_eV_per_atom": -0.105, "structure_is_from": "the Materials Project"}, {"formula": "Fe8Ni", "space_group": "I4/mmm", "share_of_atoms": 0.429, "formation_energy_eV_per_atom": -0.044, "structure_is_from": "Alexandria"}], "energy_above_that_mixture_meV_per_atom": 37}, "notes_on_the_results": {"notes": ["Learned potentials relaxed some other structures of this formula and put them higher, and DFT didn't calculate them, so one may still be lower."]}, "run_times": {"relaxation_and_ground_state": ["The learned potential PET-OMat, first guess at the structure, which DFT may not use (6 atoms): 10 s on 4 vCPUs (AMD EPYC).", "r²SCAN single point, 13 runs (6 atoms): from 7 s (672 k-points, light settings) to 20 s (1,200 k-points, spin-polarised) on 4 vCPUs (AMD EPYC), summing to 3.0 min.", "r²SCAN single point, 17 runs (12 atoms, spin-polarised): from 7 s (336 k-points, light settings) to 21 s (378 k-points, light settings) on 16 vCPUs (AMD EPYC), summing to 3.1 min.", "r²SCAN relaxation, 7 runs (spin-polarised): from 9 s (6 atoms, 576 k-points, 6 steps) to 25 s (12 atoms, 300 k-points, 11 steps) on 16 vCPUs (AMD EPYC), summing to 2.0 min.", "r²SCAN single point (6 atoms, 672 k-points, spin-polarised, light settings): 24 s on 4 vCPUs (AMD EPYC).", "r²SCAN single point with band energies (6 atoms, 1,200 k-points, bands at 491 k-points, spin-polarised): 16 s on 16 vCPUs (AMD EPYC).", "Together these used 1.7 vCPU-hours."]}}